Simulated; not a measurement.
{"material": "amorphous Ge₁₄As₁₀Se₇₆", "family": "chalcogenide glasses", "design": {"Ge": 14, "As": 10, "Sb": 0, "Si": 0, "Ga": 0, "chalcogens": {"Se": 100}}, "nominal_atomic_percent": {"Ge": 14, "As": 10, "Se": 76.0}, "method": "A learned potential (a NEP fitted to r²SCAN-D3) cooled 16 melts of about 400 atoms from 1400 K at 0.5 K/ps in LAMMPS. The melts were cooled under 0.1 GPa, which was then released. The densities and neighbours are the potential's, at 300 K, over the 16 that stayed amorphous. The mean coordination counts an atom's neighbours, which lie within 1.18 times the sum of the covalent radii. The neighbours are counted in the same way. The rest are means over small cells, which the potential quenched faster. r²SCAN-D3 in the DFT code relaxed the atoms without spin, in a cell whose volume the potential had set, and HSE06 was run on the result. A gap lies between a cell's highest filled and lowest empty levels at Γ. The gap without tail states leaves about four orbitals per hundred atoms out of each band. The formation energy is from the elements' crystals, with no correction. The quench is many orders of magnitude faster than any real melt's, and the glass has no hydrogen or pores, so a deposited film may be denser or lighter. This composition may crystallise or unmix when it is really melted. In tests r²SCAN-D3 lowered the potential's resting cells by 20 to 75 meV/atom, so the potential's structures are approximate.", "check_against_measurements": {"summary": "This method's density was compared with 44 bulk chalcogenide glasses. It was 5% low on average and 12% low at worst, and a change between any two was off by 4.4% (root mean square). Between like glasses of one series it did no better than keeping the volume of an atom constant. The error follows the composition, for a reason that is unchecked. Ge–As–Se glasses with at most 25% Ge and at least 60% Se were 6 to 10% too light and GeS₂ 12%, while selenides with 33 to 40% Ge were within 2%, glasses with Ga within about 3%, and tellurides 0 to 5% too light. The number density is the same quantity over the known mean mass, so it has the same errors. No deposited film was compared, and nor was any gap, formation energy or coordination number.", "properties": {"density": {"bar": "met", "least_change_taken_as_resolved": "13%"}, "number density": {"bar": "met", "least_change_taken_as_resolved": "13%"}}}, "density_g_per_cm3": {"mean": 4.063, "standard_error": 0.005}, "atoms_per_nm3": {"mean": 31.499, "standard_error": 0.042}, "mean_coordination": {"mean": 2.382, "standard_error": 0.001}, "formation_energy_ev_per_atom": {"mean": -0.069, "standard_error": 0.003}, "r2scan_gap_ev": {"mean": 1.016, "standard_error": 0.16}, "r2scan_gap_without_tail_states_ev": {"mean": 1.727, "standard_error": 0.041}, "hse06_gap_ev": {"mean": 1.496, "standard_error": 0.214}, "hse06_gap_without_tail_states_ev": {"mean": 2.317, "standard_error": 0.048}, "each_glass_density_g_per_cm3": [4.068, 4.052, 4.021, 4.061, 4.093, 4.054, 4.066, 4.072, 4.082, 4.082, 4.051, 4.092, 4.076, 4.055, 4.068, 4.015], "neighbours": {"As": {"As": {"number": 0.019, "distance_angstrom": 2.51}, "Ge": {"number": 0.005, "distance_angstrom": 2.532}, "Se": {"number": 2.989, "distance_angstrom": 2.439}}, "Ge": {"As": {"number": 0.003, "distance_angstrom": 2.532}, "Ge": {"number": 0.002, "distance_angstrom": 2.8}, "Se": {"number": 3.997, "distance_angstrom": 2.389}}, "Se": {"As": {"number": 0.393, "distance_angstrom": 2.439}, "Ge": {"number": 0.736, "distance_angstrom": 2.389}, "Se": {"number": 0.871, "distance_angstrom": 2.364}}}, "small_cells": {"asked": 6, "relaxed": 6, "with_hse06": 6, "whose_relaxation_ended_early": 0, "with_crystalline_order": 0}, "run_times": ["a learned potential's quench at 0.5 K/ps in LAMMPS, 4 melts to a run, 4 runs (400 atoms): 5,245 to 5,410 s each on 4 vCPUs (AMD EPYC).", "a learned potential's quench of 6 small cells in LAMMPS (79 atoms): 236 s on 4 vCPUs (AMD EPYC).", "r²SCAN-D3 relaxation, 6 runs (79 to 80 atoms): 160 to 653 s each on 16 vCPUs (AMD EPYC).", "r²SCAN-D3 single point, 6 runs (79 to 80 atoms): 10 to 27 s each on 16 vCPUs (AMD EPYC, Intel Xeon).", "HSE06 single point, 6 runs (79 to 80 atoms): 29 to 38 s each on 16 vCPUs (AMD EPYC, Intel Xeon)."]}